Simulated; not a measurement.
{"defect": "interstitial C", "place": "0.3 Å into the amorphous In₃GaZn₂O₈ from interface 1, amorphous In₃GaZn₂O₈ under amorphous Al₂O₃", "stack": "amorphous Al₂O₃ on amorphous In₃GaZn₂O₈", "series": ["an interstitial at one place by the interface (at atom O134) in a stack of amorphous Al₂O₃ on amorphous In₃GaZn₂O₈, by its element"], "model": "The clean cell has 270 atoms and is 11.0 × 11.0 Å in the plane. It repeats 15 Å of amorphous In₃GaZn₂O₈ and 12 Å of amorphous Al₂O₃, with no vacuum. The periodic stack has 15 Å of amorphous In₃GaZn₂O₈ and 12 Å of amorphous Al₂O₃, with two abrupt interfaces and no hydrogen. Both glasses were melted and quenched together, with walls to keep their cations from mixing, on the learned potential NEP89, and then annealed on the learned potential PET-MAD, while a restraint kept the layers from polarising along the normal. This one was chosen from 8 that r²SCAN relaxed, by their energies, gaps, built-in fields and odd coordinations. It was quenched as InGaZnO₄, and In then replaced half of the Ga, evenly in depth and on the sites with more neighbours. r²SCAN aged it by keeping whichever of 882 local disturbances lowered it, and relaxed its atoms and its period at a fixed area. The glass rearranged on that replacement, with atoms moving by up to 2.1 Å, so a site may have other neighbours than in the InGaZnO₄ stack. It is one model of many possible local structures.", "method": "Plane-wave PAW DFT in our DFT code, with waves that fade out about a cutoff of 510 eV and end at 561, the one k-point (¼, ¼, ¼) and 0.01 eV of Gaussian smearing. The meta-GGA r²SCAN and the screened hybrid HSE06 each relaxed all the atoms, at a fixed lattice. The learned potential PET-MAD, which knows no charge, relaxed 74 starts near this site and proposed 32 forms. Rough neutral single points, and then the relaxed states' orbitals, suggested which charges could be stable with the Fermi level between about -0.1 and 3.9 eV on HSE06's scale below. No charge past ±4 was tried, nor past ±2 in a cell that differs from the clean one only by an O atom or an added H. r²SCAN relaxed the likeliest forms, and some that were built by rule, with the charge +3, +2, +1, 0 or −1. In each charge that it held, it also relaxed any new form among the lowest two that another learned potential found from those forms and 32 or more distortions. That search had two rounds, whose starts and forms are counted together, repeats included. The second had more and other distortions, and handed up to twice as many forms to r²SCAN. In the end, in the model of the images, one Gaussian and its dipole were replaced, unless that gave a lower energy, by three Gaussian charges of either sign, at the defect's centre and 4 Å above and below it, which add up to its own and are fitted to the far atoms' potential. The forms were then ranked again. HSE06 relaxed the lowest of them and further starts, with the charge +2, +1, 0 or −1. Each charge's lowest state was then solved again, in every functional, with a free spin and a search for lower electronic states. A charge counts only if it stays at the defect. Its periodic images are removed by this study's own solution of Komsa and Pasquarello's model, with a Gaussian charge and a fitted dipole between layers of calculated permittivity, lined up at the far atoms. As a check, HSE06 relaxed each state again in a cell of twice the area, without that search. A layer's band edges are calculated apart, in the same functional on a k-mesh, and lined up by the potential at its inner atoms. They are the bulk material's, and lack a thin layer's confinement, though a monolayer's are those of the lone sheet. A crystal's have r²SCAN's shift from spin–orbit coupling, which nothing else has, and a glass's lie in the tails of its bands. No energy has vibrations or temperature.", "known_errors": "Against 10 measured levels of dangling bonds at Si and SiC under SiO₂, HSE06 was 0.58 eV off on average (28% of the gap). That failed our check, as it did no better between like cases than predicting no change. On Si its +1/0 levels were on average 0.31 eV too low (28%), and its 0/−1 levels 0.13 eV too high (12%). On SiC those of a C adatom over a second-layer C, which may not be the measured centre, were 2.01 eV too high (62%). Against 46 measured levels of main-group defects in bulk crystals, placed in the middle of such stacks' channels, HSE06 gave a value for 43, and was 0.13 eV off on average (7% of the gap). That missed our marks, but beat predicting no change between like cases. Against 24 measured levels of transition metals placed likewise, HSE06 was 0.18 eV off on average (13% of the gap). That passed our check. Against 9 measured levels in insulators, which are less surely assigned, HSE06 gave a value for 7, and was 0.54 eV off on average (8% of the insulator's calculated gap), mostly too low. That missed our marks, but beat predicting no change between like cases. Against 36 measured valence offsets at insulators, HSE06 was 0.73 eV off on average (36% of their size), mostly too low. That missed our marks, but beat predicting no change between like cases. HSE06's isotropic hyperfine couplings were a median of 22% from 9 measured ones. That missed our marks, but beat predicting no change between like cases. A 4×4 k-mesh moved r²SCAN's formation energies of seven defects by up to 0.03 eV (about 1%) in a stack on Si that is 12 Å wide, and a Si vacancy's by 0.18 eV (about 5%) in one of 11 Å. The search for forms had one round unless the method says two, and it can miss a lower one, above all in a glass. After one round, a harder search put some charge over 0.1 eV lower in r²SCAN in 18 of 70 random defects, by 0.55 eV on average (19% of those formation energies) and up to 1.3. After two, a third round did so in 8 of 50 others, by 0.47 eV on average (23% of those formation energies) and up to 1.0. A state with fewer than two unpaired electrons had our DFT code's light search for lower electronic states, and its standard one lowered none of 180 such states. In 139 defects, VASP's r²SCAN levels on the same structures differed by 0.02 eV on average (0.8% of the first layer's HSE06 gap).", "notes": ["In HSE06 these atoms have left their sites in the clean stack, by up to 2.1 Å: in charge 0, O112. The energies and levels of such a charge include that rearrangement.", "In HSE06's charge 0 the added atom has pushed one of the stack's own over 2 Å away. The place given is the added atom's, and the trap may lie several Å from it.", "A level within about 1 eV of an edge of amorphous In₃GaZn₂O₈ may be that of a carrier which the glass traps by itself, beside the defect.", "In HSE06 the valence band of amorphous Al₂O₃ reaches into the gap of amorphous In₃GaZn₂O₈, to 0.17 eV, so a level or a Fermi level under that lies in that band.", "At a level outside the gap of amorphous In₃GaZn₂O₈, one of the two charges would in time give its carrier to those bands. It stays at the defect here, since this thin cell's gap is wider or its own atoms hold it."], "conventions": "Edges, levels and orbitals count from each functional's own valence edge of amorphous In₃GaZn₂O₈, where that layer comes nearest to the defect. A formation energy has the Fermi level there, and exchanges atoms with graphite. A solid element has its r²SCAN structure, a dense k-mesh, and no spin unless it's Cr, Mn, Fe, Co or Ni. Atoms keep their numbers in the clean stack. The near atoms' places count from the defect's centre, with z across the layers. Each is at its periodic image nearest that, so a bond may cross the cell's edge. An IAO charge is an atom's charge in our DFT code's intrinsic atomic orbitals. A distortion includes any shift of whole layers against each other, which so small a cell can exaggerate.", "band_edges_eV": {"HSE06": {"amorphous In₃GaZn₂O₈": {"valence": 0.0, "conduction": 2.26}, "amorphous Al₂O₃": {"valence": 0.17, "conduction": 5.61}}, "HISS": {"amorphous In₃GaZn₂O₈": {"valence": 0.0, "conduction": 3.19}, "amorphous Al₂O₃": {"valence": 0.08, "conduction": 6.59}}, "TASK": {"amorphous In₃GaZn₂O₈": {"valence": 0.0, "conduction": 2.07}, "amorphous Al₂O₃": {"valence": 0.06, "conduction": 6.17}}, "r²SCAN": {"amorphous In₃GaZn₂O₈": {"valence": 0.0, "conduction": 1.18}, "amorphous Al₂O₃": {"valence": 0.16, "conduction": 4.53}}}, "lowest held charges as the Fermi level rises through the gap of amorphous In₃GaZn₂O₈": {"HSE06": ["+2"], "HISS": ["+2"], "TASK": ["+2"], "r²SCAN": ["+2"]}, "charge_transition_levels": [{"charges": "+2/+1", "eV": {"HSE06": 4.36, "HISS": 5.15, "TASK": 2.52, "r²SCAN": 3.02}, "against amorphous In₃GaZn₂O₈": {"over the conduction edge": ["HSE06", "HISS", "TASK", "r²SCAN"]}, "in_HSE06": {"both_charges_can_be_the_lowest": false, "mass_weighted_distortion_angstrom_root_u": 25.2, "note": "The two charges differ in their bonds, so the distortion and any relaxation energy include that rebonding, which may have a barrier.", "from the edges of amorphous In₃GaZn₂O₈, eV": {"over_valence": 4.36, "under_conduction": -2.1}, "from the edges of amorphous Al₂O₃, eV": {"over_valence": 4.19, "under_conduction": 1.25}, "at the fixed atoms of charge +1": {"vertical_level_eV": 0.8, "relaxation_energy_eV": 3.56}, "eV in a cell of twice the area": 4.45}}, {"charges": "+2/0", "eV": {"HSE06": 3.3, "HISS": 3.76, "TASK": 2.39, "r²SCAN": 2.34}, "against amorphous In₃GaZn₂O₈": {"over the conduction edge": ["HSE06", "HISS", "TASK", "r²SCAN"]}, "in_HSE06": {"both_charges_can_be_the_lowest": true, "mass_weighted_distortion_angstrom_root_u": 22.5, "note": "The two charges differ in their bonds, so the distortion and any relaxation energy include that rebonding, which may have a barrier.", "from the edges of amorphous In₃GaZn₂O₈, eV": {"over_valence": 3.3, "under_conduction": -1.03}, "from the edges of amorphous Al₂O₃, eV": {"over_valence": 3.12, "under_conduction": 2.32}, "eV in a cell of twice the area": 3.29}}, {"charges": "+1/0", "eV": {"HSE06": 2.23, "HISS": 2.37, "TASK": 2.26, "r²SCAN": 1.67}, "against amorphous In₃GaZn₂O₈": {"in the gap": ["HSE06", "HISS"], "over the conduction edge": ["TASK", "r²SCAN"]}, "in_HSE06": {"both_charges_can_be_the_lowest": false, "mass_weighted_distortion_angstrom_root_u": 24.3, "note": "The two charges differ in their bonds, so the distortion and any relaxation energy include that rebonding, which may have a barrier.", "from the edges of amorphous In₃GaZn₂O₈, eV": {"over_valence": 2.23, "under_conduction": 0.03}, "from the edges of amorphous Al₂O₃, eV": {"over_valence": 2.06, "under_conduction": 3.38}, "at the fixed atoms of charge 0": {"vertical_level_eV": 0.59, "relaxation_energy_eV": 1.64}, "eV in a cell of twice the area": 2.14}}], "U = E(q+1) + E(q−1) − 2E(q), in eV, by q": {"+1": {"HSE06": -2.13, "HISS": -2.78, "TASK": -0.26, "r²SCAN": -1.35}}, "charge_states": [{"charge": "+2", "formation_energy_eV": {"HSE06": -2.06, "HISS": -3.06, "r²SCAN": -0.09}, "in_HSE06": {"net_spin_moment_mu_B": 0, "atoms": [{"atom": "C271", "bonds_angstrom": {"O216": 1.268, "O106": 1.299, "Al179": 1.962}, "bond_angles_degrees": [113.8, 114.3, 130.9], "iao_charge": 0.27}, {"atom": "Zn44", "bonds_angstrom": {"O193": 1.875, "O138": 1.889, "O104": 2.008, "O74": 2.069}, "bond_angles_degrees": [92.0, 94.4, 104.3, 105.1, 110.3, 139.7], "iao_charge": 1.51, "iao_charge_in_the_clean_stack": 1.52}, {"atom": "O264", "bonds_angstrom": {"Ga11": 1.847, "Al178": 1.894, "In14": 2.052}, "bond_angles_degrees": [92.8, 125.0, 142.2], "iao_charge": -0.85, "iao_charge_in_the_clean_stack": -1.0}, {"atom": "O106", "bonds_angstrom": {"C271": 1.299, "Ga11": 1.952, "In25": 2.338}, "bond_angles_degrees": [97.2, 121.0, 135.9], "iao_charge": -0.49, "iao_charge_in_the_clean_stack": -0.85}, {"atom": "Al179", "bonds_angstrom": {"O112": 1.732, "O134": 1.761, "O62": 1.767, "C271": 1.962}, "bond_angles_degrees": [96.0, 102.9, 104.4, 109.5, 115.3, 126.7], "iao_charge": 1.19, "iao_charge_in_the_clean_stack": 1.27}, {"atom": "O134", "bonds_angstrom": {"Al179": 1.761, "Al149": 1.778, "Al171": 2.02}, "bond_angles_degrees": [113.4, 116.3, 130.1], "iao_charge": -0.89, "iao_charge_in_the_clean_stack": -0.89}, {"atom": "Al182", "bonds_angstrom": {"O210": 1.744, "O113": 1.781, "O62": 1.827, "O115": 1.843}, "bond_angles_degrees": [84.6, 100.5, 103.6, 112.1, 123.8, 135.0], "iao_charge": 1.36, "iao_charge_in_the_clean_stack": 1.36}, {"atom": "Al141", "bonds_angstrom": {"O111": 1.794, "O233": 1.808, "O211": 1.835, "O108": 1.863, "O139": 2.189}, "iao_charge": 1.31, "iao_charge_in_the_clean_stack": 1.3}], "new_bonds_angstrom": {"Ga11–O264": 1.85, "Zn44–O104": 2.01, "O73–Al151": 1.94, "O106–C271": 1.3, "O115–Al182": 1.84, "O134–Al171": 2.02, "O139–Al141": 2.19, "Al178–O199": 1.95, "Al179–C271": 1.96, "O216–C271": 1.27}, "broken_bonds_angstrom": {"Zn44–O264": 3.15, "O106–Al179": 2.76, "O134–Al182": 2.94, "Al141–O219": 2.47, "Al150–O199": 3.04, "Al151–O233": 2.48, "Al179–O216": 2.95}, "largest_move_of_a_host_atom_angstrom": {"within 5 Å": 0.98, "beyond": 0.61}, "included_correction_for_periodic_images_eV": 0.42, "near_atoms_angstrom": {"O106": [-0.41, -0.15, 0.14], "C271": [-0.93, 1.04, 0.11], "In25": [1.53, -1.12, 1.01], "Ga11": [-2.08, -1.16, 0.06], "O216": [-2.18, 1.05, -0.09], "Al179": [0.4, 2.48, 0.07], "O117": [2.28, -0.72, -0.87], "O134": [1.86, 1.96, 0.91], "O112": [0.52, 2.57, -1.65], "In31": [1.6, 0.79, -2.54], "O264": [-1.42, -2.71, 0.81], "O122": [0.35, -1.88, 2.58], "O101": [-2.56, -0.74, 1.84], "O193": [-2.46, -1.34, -1.68], "O205": [0.46, 0.77, 3.24], "O70": [0.19, -0.46, -3.37], "Al178": [-1.49, -2.01, 2.57], "Al149": [3.35, 1.91, -0.07], "O62": [-0.31, 3.69, 1.15], "Al171": [2.16, 1.52, 2.85], "Zn44": [-2.23, -3.13, -2.21], "In14": [-0.71, -4.57, 0.32], "O210": [1.25, 3.06, 3.32], "Al182": [0.95, 4.41, 2.26], "O138": [-1.62, -4.77, -1.5], "O115": [0.39, -4.85, 2.48], "O104": [-1.78, -3.23, -4.16], "O113": [2.47, 5.15, 1.68], "O74": [-4.15, -3.86, -2.45], "O211": [-4.34, -1.45, 6.1], "O233": [-3.26, -3.91, 5.88], "Al141": [-4.12, -2.94, 7.14], "O111": [5.16, -3.44, 7.17], "O108": [-3.74, -2.29, 8.85], "O139": [-4.23, -4.8, 8.29]}}, "change of HSE06's formation energy in a cell of twice the area, eV": 0.01, "higher_forms_without_the_electronic_search": {"r²SCAN": [{"eV_higher": 0.16, "net_spin_moment_mu_B": 0, "new_bonds_angstrom": {"Ga11–O264": 2.04, "In31–C271": 2.29, "Zn44–O104": 2.1, "O106–C271": 1.3, "O117–C271": 1.29}, "broken_bonds_angstrom": {"In31–O117": 3.1, "Zn44–O264": 2.71, "O106–Al179": 2.6}}, {"eV_higher": 0.61, "net_spin_moment_mu_B": 0, "new_bonds_angstrom": {"Ga11–O264": 2.07, "In25–C271": 2.15, "Zn44–O104": 2.11, "O105–Al153": 1.99, "O106–C271": 1.39, "O115–Al182": 1.88, "O117–C271": 1.43, "O134–C271": 1.44, "Al170–O222": 2.24, "Al188–O229": 2.13}, "broken_bonds_angstrom": {"In25–O106": 3.02, "In25–O117": 2.9, "In40–O105": 3.13, "Zn44–O264": 2.81, "O134–Al179": 2.67, "O134–Al182": 3.26, "Al165–O222": 2.65}}, {"eV_higher": 0.76, "net_spin_moment_mu_B": 0, "new_bonds_angstrom": {"Zn47–O268": 2.08, "O98–Al182": 2.1, "O105–Al153": 1.94, "O115–Al182": 1.89, "O134–C271": 1.13, "Al149–O246": 1.77, "Al170–O222": 2.25, "Al171–C271": 2.16}, "broken_bonds_angstrom": {"In40–O105": 3.55, "O134–Al149": 2.72, "O134–Al179": 2.66, "O134–Al182": 2.87, "Al165–O222": 2.64}}, {"eV_higher": 0.89, "net_spin_moment_mu_B": 0, "new_bonds_angstrom": {"Ga11–O264": 2.09, "Zn44–O104": 2.09, "O84–Al182": 1.91, "O105–Al153": 1.93, "O115–Al182": 2.04, "O134–C271": 1.26, "Al149–O246": 1.81, "Al171–C271": 1.92, "O210–C271": 1.34}, "broken_bonds_angstrom": {"In40–O105": 3.58, "Zn44–O264": 2.72, "O134–Al149": 2.87, "O134–Al179": 2.72, "Al171–O210": 2.56}}, {"eV_higher": 0.94, "net_spin_moment_mu_B": 0, "new_bonds_angstrom": {"In38–O138": 2.47, "Zn47–O105": 2.29, "Zn47–O268": 2.1, "O82–C271": 1.34, "O105–Al153": 1.95, "O115–Al182": 1.94, "O134–Al169": 2.06, "O134–C271": 1.26, "Al149–O246": 1.77, "Al171–C271": 1.97}, "broken_bonds_angstrom": {"In40–O105": 3.34, "O82–Al171": 2.45, "O82–Al176": 2.59, "O134–Al149": 2.87, "O134–Al179": 3.12}}, {"eV_higher": 1.04, "net_spin_moment_mu_B": 0, "new_bonds_angstrom": {"Zn47–O268": 2.08, "O105–Al153": 1.95, "O115–Al182": 1.91, "O134–C271": 1.14, "Al149–O246": 1.76, "Al170–O222": 2.21}, "broken_bonds_angstrom": {"In40–O105": 3.55, "O97–Al187": 2.41, "O134–Al149": 2.93, "O134–Al179": 2.82, "O134–Al182": 2.38, "Al165–O222": 2.74}}, {"eV_higher": 1.28, "net_spin_moment_mu_B": 0, "new_bonds_angstrom": {"In25–C271": 2.15, "Zn47–O268": 2.16, "O98–Al182": 2.16, "O105–Al153": 2.02, "O106–C271": 1.29, "O115–Al182": 1.9, "O134–C271": 1.29, "Al170–O222": 2.22}, "broken_bonds_angstrom": {"In25–O106": 3.02, "In40–O105": 3.3, "O134–Al179": 2.63, "O134–Al182": 3.16, "Al165–O222": 2.72}}, {"eV_higher": 1.39, "net_spin_moment_mu_B": 0, "new_bonds_angstrom": {"Ga11–O246": 1.88, "In12–O253": 2.41, "In31–O218": 2.36, "In38–O138": 2.43, "Zn47–O268": 1.97, "O106–C271": 1.13, "Al170–O222": 2.27, "Al179–C271": 2.14}, "broken_bonds_angstrom": {"Ga11–O106": 2.78, "In12–O268": 3.24, "In25–O106": 3.01, "In40–O246": 3.23, "O97–Al187": 2.38, "O106–Al179": 3.16, "Al165–O222": 2.7}}, {"eV_higher": 1.65, "net_spin_moment_mu_B": 0, "new_bonds_angstrom": {"Ga11–O264": 1.98, "Zn44–O104": 2.04, "O106–C271": 1.27, "O115–Al182": 2.03, "O134–C271": 1.34, "Al171–C271": 2.03}, "broken_bonds_angstrom": {"Ga11–O106": 2.97, "In25–O106": 2.64, "Zn44–O264": 2.84, "O134–Al179": 2.6}}]}}, {"charge": "+1", "formation_energy_eV": {"HSE06": 2.3, "HISS": 2.09, "r²SCAN": 2.93}, "in_HSE06": {"net_spin_moment_mu_B": 1, "atoms": [{"atom": "C271", "bonds_angstrom": {"O106": 1.183, "Al179": 2.101, "In25": 2.287}, "bond_angles_degrees": [107.2, 115.1, 135.0], "iao_charge": 0.01}, {"atom": "O106", "bonds_angstrom": {"C271": 1.183}, "iao_charge": -0.25, "iao_charge_in_the_clean_stack": -0.85}, {"atom": "Ga11", "bonds_angstrom": {"O216": 1.853, "O193": 1.861, "O246": 1.897, "O101": 1.952}, "bond_angles_degrees": [89.2, 93.5, 99.5, 115.8, 125.8, 133.3], "iao_charge": 1.09, "iao_charge_in_the_clean_stack": 1.11}, {"atom": "In12", "bonds_angstrom": {"O74": 2.02, "O83": 2.053, "O259": 2.127, "O119": 2.128}, "bond_angles_degrees": [78.0, 86.7, 93.8, 115.6, 117.3, 149.8], "iao_charge": 1.25, "iao_charge_in_the_clean_stack": 1.26}, {"atom": "O268", "bonds_angstrom": {"Al180": 1.921, "Zn47": 1.984, "In3": 2.011}, "bond_angles_degrees": [102.4, 105.5, 141.1], "iao_charge": -0.96, "iao_charge_in_the_clean_stack": -0.87}, {"atom": "In25", "bonds_angstrom": {"O229": 2.097, "O225": 2.137, "O117": 2.175, "O122": 2.18, "C271": 2.287}, "iao_charge": 1.22, "iao_charge_in_the_clean_stack": 1.31}, {"atom": "In40", "bonds_angstrom": {"O130": 2.093, "O78": 2.113, "O90": 2.136, "O103": 2.148, "O105": 2.207}, "iao_charge": 1.26, "iao_charge_in_the_clean_stack": 1.28}, {"atom": "O246", "bonds_angstrom": {"Ga11": 1.897, "Ga18": 1.914, "Zn47": 1.971}, "bond_angles_degrees": [92.8, 100.4, 144.2], "iao_charge": -0.92, "iao_charge_in_the_clean_stack": -0.99}], "new_bonds_angstrom": {"Ga11–O246": 1.9, "Ga18–O129": 2.06, "In25–C271": 2.29, "Zn47–O268": 1.98, "O106–C271": 1.18, "Al179–C271": 2.1}, "broken_bonds_angstrom": {"Ga11–O106": 2.46, "In12–O268": 3.1, "In25–O106": 2.87, "In40–O246": 3.26, "Zn47–O240": 2.93, "O106–Al179": 2.81}, "largest_move_of_a_host_atom_angstrom": {"within 5 Å": 1.25, "beyond": 0.59}, "hirshfeld_spins": {"C271": 0.33, "O106": 0.29, "In25": 0.11, "Al179": 0.08}, "hyperfine_couplings_MHz": [{"atom": "In25", "isotope": "In-115", "isotropic": 1173.9, "principal_values": [1117.2, 1120.4, 1284.0]}, {"atom": "Al179", "isotope": "Al-27", "isotropic": 149.2, "principal_values": [135.9, 136.3, 175.5]}, {"atom": "O106", "isotope": "O-17", "isotropic": -26.6, "principal_values": [-134.5, 26.9, 27.9]}, {"atom": "C271", "isotope": "C-13", "isotropic": -23.1, "principal_values": [-68.2, -65.2, 64.0]}], "localised_orbitals": [{"eV": 1.52, "spin": "up", "filling": 1.0, "share_on_the_near_atoms": 0.95, "largest_shares": {"C271": 0.37, "O106": 0.23, "In25": 0.08, "Al179": 0.06}}, {"eV": 3.87, "spin": "down", "filling": 0.0, "share_on_the_near_atoms": 0.76, "largest_shares": {"C271": 0.24, "O106": 0.18, "In25": 0.12, "Al179": 0.06}}, {"eV": 4.79, "spin": "up", "filling": 0.0, "share_on_the_near_atoms": 0.66, "largest_shares": {"C271": 0.35, "O106": 0.15}}, {"eV": 5.08, "spin": "down", "filling": 0.0, "share_on_the_near_atoms": 0.64, "largest_shares": {"C271": 0.36, "O106": 0.15}}], "included_correction_for_periodic_images_eV": 0.05, "near_atoms_angstrom": {"C271": [0.05, 0.06, 0.08], "O106": [-0.51, -0.59, -0.73], "Al179": [-0.2, 2.14, -0.1], "In25": [1.61, -1.3, 1.05], "O117": [2.24, -0.75, -0.95], "O216": [-1.99, 1.82, -0.12], "Ga11": [-2.83, 0.19, -0.39], "O134": [1.69, 2.34, 0.61], "O122": [-0.02, -1.81, 2.41], "O101": [-2.62, -0.58, 1.39], "In31": [1.54, 0.69, -2.56], "Al178": [-1.69, -2.11, 1.83], "O264": [-1.54, -2.94, 0.32], "O193": [-2.83, -1.02, -1.81], "O70": [0.21, -0.57, -3.51], "O205": [0.35, 0.62, 3.52], "O229": [2.71, -0.21, 2.47], "O62": [-0.44, 3.55, 1.02], "O225": [1.71, -3.36, 0.49], "O130": [3.12, 1.73, -1.9], "O246": [-4.35, 1.11, -1.03], "Zn47": [-3.8, 2.81, -0.19], "O83": [4.39, -2.25, 0.36], "Ga18": [-4.62, 0.23, -2.71], "O105": [4.26, 3.4, -0.46], "O74": [-4.12, -3.76, -2.29], "In40": [4.57, 3.06, -2.62], "O268": [-4.07, 4.77, -0.34], "O119": [3.91, -4.87, -0.71], "O259": [-4.78, -3.97, 1.16], "O78": [5.12, 1.35, -3.73], "In12": [-5.47, -3.5, -0.8], "In3": [-3.29, 5.28, -2.12], "O103": [-4.57, 3.94, -3.22], "Al180": [-4.08, 5.32, 1.5], "O90": [3.78, 4.66, -3.8]}}, "change of HSE06's formation energy in a cell of twice the area, eV": 0.1, "higher_forms_without_the_electronic_search": {"r²SCAN": [{"eV_higher": 0.52, "net_spin_moment_mu_B": 1, "new_bonds_angstrom": {"In3–O112": 2.23, "Ga11–O264": 2.04, "Ga11–C271": 2.16, "In25–C271": 2.36, "In31–O218": 2.13, "Zn44–O104": 2.14, "Zn59–O138": 2.11, "O106–C271": 1.21, "O134–Al171": 1.96}, "broken_bonds_angstrom": {"Ga11–O106": 2.91, "In25–O106": 3.26, "In31–O112": 4.91, "Zn44–O264": 2.75, "O134–Al179": 3.39}}, {"eV_higher": 0.6, "net_spin_moment_mu_B": 1, "new_bonds_angstrom": {"In25–C271": 2.29, "O106–C271": 1.21, "Al179–C271": 2.11}, "broken_bonds_angstrom": {"In25–O106": 2.83, "O106–Al179": 2.85}}, {"eV_higher": 0.72, "net_spin_moment_mu_B": 1, "new_bonds_angstrom": {"Ga11–O264": 2.1, "Ga11–C271": 2.11, "In25–C271": 2.29, "In31–O218": 2.16, "Zn44–O104": 2.12, "Zn59–O138": 2.22, "O106–C271": 1.2, "O134–Al171": 1.96}, "broken_bonds_angstrom": {"Ga11–O106": 2.85, "In25–O106": 3.02, "In31–O112": 3.52, "Zn44–O264": 2.64, "O134–Al179": 3.23}}]}}, {"charge": "0", "formation_energy_eV": {"HSE06": 4.53, "HISS": 4.46, "r²SCAN": 4.6}, "in_HSE06": {"net_spin_moment_mu_B": 0, "atoms": [{"atom": "C271", "bonds_angstrom": {"O106": 1.266, "Ga11": 1.995, "In25": 2.206}, "bond_angles_degrees": [111.6, 122.8, 125.5], "iao_charge": -0.06}, {"atom": "Ga11", "bonds_angstrom": {"O193": 1.833, "O216": 1.886, "O101": 1.898, "C271": 1.995}, "bond_angles_degrees": [90.2, 90.6, 108.1, 112.0, 112.0, 133.3], "iao_charge": 0.99, "iao_charge_in_the_clean_stack": 1.11}, {"atom": "O106", "bonds_angstrom": {"C271": 1.266, "Al179": 1.855}, "bond_angles_degrees": [114.2], "iao_charge": -0.41, "iao_charge_in_the_clean_stack": -0.85}, {"atom": "In25", "bonds_angstrom": {"O225": 2.132, "O229": 2.146, "C271": 2.206, "O122": 2.228, "O117": 2.248}, "iao_charge": 1.16, "iao_charge_in_the_clean_stack": 1.31}, {"atom": "In31", "bonds_angstrom": {"O130": 1.994, "O70": 2.078, "O117": 2.138, "O218": 2.162, "O206": 2.402}, "iao_charge": 1.24, "iao_charge_in_the_clean_stack": 1.25}, {"atom": "O112", "bonds_angstrom": {"Al179": 1.677, "Zn59": 1.952, "In3": 2.235}, "bond_angles_degrees": [90.1, 123.3, 141.4], "iao_charge": -1.02, "iao_charge_in_the_clean_stack": -1.02}, {"atom": "O134", "bonds_angstrom": {"Al149": 1.754, "Al182": 1.772, "Al171": 1.953}, "bond_angles_degrees": [92.9, 123.2, 130.0], "iao_charge": -0.91, "iao_charge_in_the_clean_stack": -0.89}, {"atom": "Al179", "bonds_angstrom": {"O112": 1.677, "O216": 1.731, "O62": 1.781, "O106": 1.855}, "bond_angles_degrees": [98.7, 106.6, 106.8, 110.5, 113.6, 120.9], "iao_charge": 1.3, "iao_charge_in_the_clean_stack": 1.27}], "new_bonds_angstrom": {"In3–O112": 2.24, "Ga11–C271": 1.99, "In25–C271": 2.21, "In31–O218": 2.16, "Zn59–O138": 2.09, "O106–C271": 1.27, "O134–Al171": 1.95}, "broken_bonds_angstrom": {"Ga11–O106": 2.73, "In25–O106": 3.08, "In31–O112": 4.89, "O134–Al179": 3.32}, "largest_move_of_a_host_atom_angstrom": {"within 5 Å": 2.11, "beyond": 0.63}, "localised_orbitals": [{"eV": 1.21, "spin": "both", "filling": 1.0, "share_on_the_near_atoms": 0.92, "largest_shares": {"C271": 0.36, "O106": 0.18, "Ga11": 0.09, "In25": 0.08}}, {"eV": 4.04, "spin": "both", "filling": 0.0, "share_on_the_near_atoms": 0.94, "largest_shares": {"C271": 0.59, "O106": 0.19}}], "included_correction_for_periodic_images_eV": -0.01, "near_atoms_angstrom": {"C271": [0.0, 0.0, 0.0], "O106": [0.24, 1.12, -0.54], "Ga11": [-1.94, -0.45, -0.06], "In25": [1.57, -1.21, 0.97], "Al179": [-1.05, 2.42, -0.19], "O216": [-2.39, 1.37, 0.13], "O117": [2.51, -0.99, -1.06], "O122": [0.1, -1.89, 2.51], "O101": [-2.52, -0.78, 1.72], "O134": [1.96, 2.17, 1.2], "O193": [-2.44, -1.12, -1.69], "O264": [-1.46, -2.82, 0.39], "In31": [2.0, 0.34, -2.65], "Al178": [-1.57, -2.25, 2.05], "O70": [0.32, -0.6, -3.44], "O205": [0.33, 0.63, 3.45], "O62": [-0.49, 3.32, 1.24], "O229": [2.74, -0.24, 2.48], "Al149": [3.19, 1.95, -0.04], "O225": [1.76, -3.3, 0.59], "O130": [2.79, 1.93, -1.76], "Al171": [2.08, 1.39, 2.98], "O112": [-1.45, 3.56, -1.35], "Al182": [1.21, 3.66, 1.8], "O218": [3.1, -0.9, -4.04], "Zn59": [-0.15, 4.74, -2.2], "O206": [1.76, 1.62, -4.67], "In3": [-3.1, 4.96, -1.92]}}, "change of HSE06's formation energy in a cell of twice the area, eV": 0.01, "higher_forms_without_the_electronic_search": {"r²SCAN": [{"eV_higher": 0.25, "net_spin_moment_mu_B": 0, "new_bonds_angstrom": {"Ga11–C271": 1.99, "In25–C271": 2.17, "In31–O218": 2.22, "Zn59–O138": 2.17, "O106–C271": 1.26, "O134–Al171": 1.95}, "broken_bonds_angstrom": {"Ga11–O106": 2.7, "In25–O106": 2.92, "In31–O112": 3.41, "O134–Al179": 3.16}}, {"eV_higher": 0.62, "net_spin_moment_mu_B": 0, "new_bonds_angstrom": {"In25–C271": 2.17, "In38–O138": 2.46, "O106–C271": 1.28, "O134–Al171": 2.07, "Al179–C271": 2.01}, "broken_bonds_angstrom": {"In25–O106": 2.72, "O106–Al179": 2.69, "O134–Al179": 2.58}}, {"eV_higher": 1.76, "net_spin_moment_mu_B": 0, "new_bonds_angstrom": {"In25–C271": 2.3, "In31–O106": 2.47, "O115–Al182": 1.94, "O134–C271": 1.3, "Al170–O222": 2.28, "Al179–C271": 2.0, "Al188–O229": 1.98}, "broken_bonds_angstrom": {"In25–O229": 2.9, "O97–Al187": 2.45, "O134–Al179": 2.58, "O134–Al182": 2.58, "Al165–O222": 2.73}}]}}], "charges_tried_and_not_held": {"HSE06": {"−1": "an electron lay in the stack's own empty states, wholly or in part"}, "r²SCAN": {"+3": "a hole lay in the stack's own filled states, wholly or in part", "−1": "an electron lay in the stack's own empty states, wholly or in part"}}, "agreement_of_the_functionals": {"formation_energies_of_one_sign": "3 of 3"}, "run_times": ["r²SCAN relaxation in our DFT code (270 atoms): 64 s on 16 vCPUs (AMD EPYC).", "search of the defect's forms with the learned potential PET-MAD, 2 runs (271 atoms): 512 to 720 s each on 16 vCPUs (AMD EPYC, Intel Xeon).", "r²SCAN single point with a search for lower states in our DFT code (270 atoms): 129 s on 16 vCPUs (AMD EPYC).", "r²SCAN rough single points on the proposed forms in our DFT code, 8 runs (271 atoms): 155 to 388 s each on 16 vCPUs (AMD EPYC 9755, Intel Xeon Platinum 8259CL, Intel Xeon Platinum 8488C).", "r²SCAN relaxation in our DFT code, 34 runs (270 to 271 atoms): 12 to 56 s each on one H100.", "relaxations with a learned potential, and not DFT, 6 runs (271 atoms): 10 to 25 s each on one shared H100.", "r²SCAN single point with a search for lower states in our DFT code, 6 runs (271 atoms): 13 to 22 s each on one H100.", "HSE06 relaxation in our DFT code, 2 runs (270 to 540 atoms): 25 to 32 s each on one H200.", "HSE06 single point with a search for lower states in our DFT code (270 atoms): 598 s on 32 vCPUs (AMD EPYC).", "HSE06 relaxation in our DFT code, 7 runs (271 to 541 atoms): 19 to 104 s each on one H100.", "HSE06 single point with a search for lower states in our DFT code, 5 runs (271 atoms): 37 to 59 s each on one H100.", "HISS single point with a search for lower states in our DFT code, 3 runs (271 atoms): 52 to 69 s each on one H100.", "HISS single point with a search for lower states in our DFT code (270 atoms): 909 s on 32 vCPUs (Intel Xeon).", "TASK single point with a search for lower states in our DFT code, 3 runs (271 atoms): 13 to 17 s each on one H100.", "TASK single point with a search for lower states in our DFT code (270 atoms): 136 s on 16 vCPUs (AMD EPYC)."]}